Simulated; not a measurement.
{"formula": "NaTl2GaBr4", "space_group": "P2/m", "property": "spin–orbit splittings at the band edges", "method": {"name": "r²SCAN with spin–orbit coupling", "program": "dft", "known_error": "In our tests on 11 semiconductors with no atom heavier than tellurium, r²SCAN's split-off energies were typically 5% under the measured ones (in Carrier and Wei, arXiv:cond-mat/0403409), while its gaps are usually too narrow, and its spin splittings have had only one test against measurement (Sakano et al., arXiv:1205.3005)."}, "notes": ["The bands, and so the gap, were made self-consistent with spin–orbit coupling, with no atom moved.", "The crystal has an inversion, which with time reversal keeps every level twofold, so no band's spins are split.", "Coordinates of k are in the reciprocal axes of the conventional cell.", "The remaining notes are on the crystal's structure and ground state.", "Without spin–orbit coupling, the gap in r²SCAN+rVV10 of a halide of Tl or Pb is typically about 10% too narrow.", "With spin–orbit coupling a gap in r²SCAN+rVV10 is usually too narrow, so it needn't be nearer the real one than the gap without."], "structure": {"cell": {"a": 7.693, "b": 4.405, "c": 7.895, "beta": 108.61}, "sites": [["Na", "1a", 0, 0, 0], ["Tl", "1f", 0, 0.5, 0.5], ["Tl", "1g", 0.5, 0, 0.5], ["Ga", "1e", 0.5, 0.5, 0], ["Br", "2m", 0.2499, 0, 0.7754], ["Br", "2n", 0.2325, 0.5, 0.2204]], "relaxed_in": "r²SCAN+rVV10", "starting_structure": "a calculated one from the Alexandria database"}, "values": {"r²SCAN_gap_without_the_coupling_eV": 1.87, "r²SCAN_gap_with_the_coupling_eV": 1.72, "valence_top_at": "Γ", "conduction_bottom_at": "zone-boundary point k = (0.5, 0.5, −0.5)", "valence_spin_splitting_meV": 0, "valence_spin_splitting_coefficient_α_eV_Å": 0, "conduction_spin_splitting_meV": 0, "conduction_spin_splitting_coefficient_α_eV_Å": 0}, "ground_state": {"method": "r²SCAN+rVV10", "program": "dft", "energy_above_hull_meV_per_atom": 85, "magnetic_order": "none"}, "notes_on_the_results": {"notes": ["Without the coupling, neither edge is a threefold level that lies clear of the other bands, so no split-off energy is given."]}, "run_times": {"this_property": ["r²SCAN single point, 2 runs (8 atoms): 7 s (36 k-points) and 15 s (144 k-points) on 4 vCPUs (Intel Xeon).", "r²SCAN single point with band energies (8 atoms, 36 k-points, bands at 108 k-points): 4 s on 16 vCPUs (Intel Xeon).", "r²SCAN single point with band energies (8 atoms, 36 k-points, bands at 21 k-points): 9 s on 4 vCPUs (Intel Xeon).", "r²SCAN+SOC single point with band energies (8 atoms, 36 k-points, with a search for the band edges over many further k-points): 8 s on 16 vCPUs (AMD EPYC).", "Together these used 5.3 vCPU-minutes."]}}